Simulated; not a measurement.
{"material": "amorphous SiO₂/largely crystalline HfO₂ with an oxide layer of 75% Al and 25% Ag", "family": "dipole layers between amorphous silica and largely crystalline hafnia", "design": {"dopant": "Al", "codopant": "Ag", "share": 25}, "added_cations_1e14_per_cm2": {"Ag": 1.81, "Al": 5.44}, "method": "Learned potentials made this structure. NEP89 quenched the two films, and PET-MAD relaxed them, and then, with every mass set to 25 u, melted the middle of the stack at 5000 K, held it at 3200 K for 4.5 ps, cooled it to 1400 K in 9 ps and then to 100 K, and relaxed it. r²SCAN at 500 eV (PAW, Γ point, dipole correction) then relaxed it for up to 12 steps, towards 0.12 eV/Å. Atoms tagged 0 stayed where the potentials put them, and those tagged 2 moved as one body. The undoped stacks' and crystalline oxides' values were calculated beforehand in the DFT code, with the same PAW files. A threshold shift is the vacuum step of a blank, which is the same stack with a layer of HfO₂, less this stack's.", "check_against_measurements": "This method missed its check: for six elements, differences between mean shifts were 0.32 V off, where 0.25 was allowed and predicting no change gives 0.44. That supports a large change's direction, and not its size. The other quantities are unchecked. No measured shift was compared for Ag. Measured with Al alone, in other stacks: +40 mV for each 10¹⁴/cm² (Suarez-Segovia et al., IEEE Electron Device Letters), and +0.12 V for 0.56 nm of its oxide (Zheng et al., IEEE Transactions on Electron Devices, 2022).", "limits": "There is no silicon channel, gate metal or fixed charge, and the layer was put at the interface by hand. The potentials have no explicit long-range electrostatics. PET-MAD's energies favour large dipoles more than r²SCAN's do, so it probably exaggerates differences between layers. The slab's free faces can set its gap. The melt's height is fixed by an assumed volume for each oxide, which the added thickness mostly repeats.", "note": "This is one small glass. Its step scatters from glass to glass by 0.6 to 1.2 V, depending on the layer, so only the mean of many is a prediction. A state's shares are as the DFT code divides it among the atoms, and another division would give other shares.", "zero_of_the_shifts": "The blank only adds HfO₂ to HfO₂, which should shift nothing, yet its vacuum step lies 0.26 ± 0.05 V from that of the stack with no layer, for an unknown cause. So the zero of these shifts is unsure by about that much, and those from the blank were mostly more negative than the measured ones.", "threshold_shift_of_all_cells_V": {"mean": -0.353, "standard_error": 0.078, "cells": 125, "mean_from_the_stack_with_no_layer": -0.095}, "r2SCAN": {"vacuum_step_hafnia_less_silica_eV": -1.609, "slab_gap_eV": 3.204, "highest_filled_state_shares": {"O": 0.44, "Si": 0.01, "Hf": 0.02, "Ag": 0.52, "Al": 0.01}, "lowest_empty_state_shares": {"O": 0.45, "Si": 0.01, "Hf": 0.29, "Ag": 0.23, "Al": 0.02}, "threshold_shift_V": 0.116, "largest_force_left_eV_per_angstrom": 0.092, "dopants": {"Ag": {"effective_coordination_number": 3.36, "oxygen_bond_angstrom": 2.349, "share_of_its_oxygens_on_Si": 0.57, "share_of_its_oxygens_on_Hf": 0.29}, "Al": {"effective_coordination_number": 4.06, "oxygen_bond_angstrom": 1.781, "share_of_its_oxygens_on_Si": 0.5, "share_of_its_oxygens_on_Hf": 0.62}}, "Si_O_Si_bridges": 41, "oxygens_on_one_Si": 14, "O_O_bonds": 0}, "HSE06_on_that_structure": {"vacuum_step_hafnia_less_silica_eV": -1.719, "slab_gap_eV": 4.329}, "structure_from_the_learned_potentials": {"cell_angstrom": [10.5, 10.5, 29.0], "elements": "O Si Si O O Si Si O O Si O O Si O O O O O Si O O O O O O O O O Si O O Si O O O Si Si O O O Si O O O Si O O Si O O Si Si Si O Si O O O O Si O O Si Si Si O Si Si O O O O Hf Hf O Hf Hf O O O Hf Hf O O O O O O O O O O Hf O O O Hf Hf Hf O O O O O O Hf O Hf O O O O O O O O O Hf Hf Hf O O O Hf O O O Hf O O Hf Hf Hf O O Hf O O Hf O O Hf O Hf Ag Ag Al O Al O O O Al Al Al O O O O O Al O", "tags": "100010111110100100110000101010101110111100001000010111000110101000100110121112112212122212122221121221112221121211222221211111121211212222111122111111111111111111", "positions_angstrom": [[10.097, 0.076, 10.183], [2.773, 7.508, 6.363], [5.548, 6.995, 7.167], [3.584, 1.217, 8.108], [2.487, 1.176, 10.611], [3.217, 6.475, 8.873], [9.45, 5.597, 10.761], [0.74, 4.426, 14.774], [4.807, 0.142, 10.141], [6.106, 9.876, 10.731], [8.496, 2.439, 9.423], [2.497, 7.604, 7.962], [1.422, 0.538, 15.913], [8.548, 8.969, 6.205], [0.393, 4.509, 6.941], [2.918, 0.086, 13.037], [6.854, 7.806, 7.679], [10.115, 5.268, 9.304], [3.819, 1.368, 9.719], [6.091, 8.243, 10.457], [9.142, 8.653, 8.775], [6.147, 5.694, 6.405], [2.276, 0.732, 5.975], [8.913, 0.657, 7.742], [3.46, 3.643, 15.312], [10.33, 0.14, 5.597], [2.462, 2.737, 12.811], [8.212, 4.478, 7.649], [2.192, 1.273, 12.222], [4.796, 1.503, 5.825], [9.125, 4.148, 11.436], [2.027, 4.667, 6.895], [2.761, 6.668, 10.435], [1.828, 7.96, 12.649], [4.303, 2.893, 10.105], [0.05, 9.358, 9.195], [5.535, 3.921, 9.932], [6.306, 10.162, 12.299], [9.067, 9.798, 12.649], [0.167, 6.346, 11.551], [6.69, 4.342, 7.106], [7.545, 0.778, 5.481], [4.416, 7.71, 6.21], [2.776, 3.269, 6.485], [9.775, 0.429, 11.72], [5.593, 3.934, 8.248], [2.401, 5.958, 5.927], [9.656, 5.201, 7.757], [9.346, 6.672, 7.146], [8.612, 1.622, 11.889], [8.824, 0.057, 6.21], [3.276, 4.474, 16.64], [1.477, 7.341, 11.216], [0.908, 8.402, 10.146], [1.202, 10.078, 6.303], [2.55, 5.073, 8.383], [4.798, 6.534, 8.527], [8.046, 6.45, 10.838], [5.596, 5.441, 10.562], [6.364, 1.635, 6.238], [6.66, 3.216, 10.9], [6.475, 1.238, 7.821], [8.23, 2.893, 10.952], [3.366, 1.736, 6.592], [7.773, 1.135, 8.804], [0.888, 9.844, 7.893], [6.419, 6.768, 11.115], [8.456, 7.984, 7.471], [6.737, 3.186, 5.993], [4.535, 4.48, 17.676], [7.358, 0.061, 9.927], [1.851, 8.677, 5.709], [6.018, 6.061, 18.169], [4.644, 2.166, 23.093], [6.507, 9.942, 19.779], [10.423, 8.692, 16.856], [1.46, 7.918, 19.486], [2.893, 1.018, 23.517], [2.969, 4.223, 19.942], [0.302, 0.311, 17.144], [2.891, 10.084, 21.99], [6.396, 10.082, 21.988], [2.638, 5.985, 16.286], [4.643, 3.419, 21.511], [9.857, 4.616, 17.284], [6.396, 8.71, 23.458], [9.894, 8.709, 23.469], [8.154, 8.671, 21.506], [10.096, 8.043, 18.762], [2.891, 6.271, 23.518], [4.677, 9.425, 17.513], [4.644, 0.695, 21.702], [9.891, 4.829, 21.994], [8.143, 5.947, 21.698], [6.394, 1.018, 23.516], [2.915, 9.373, 19.883], [8.11, 8.702, 19.266], [4.643, 7.417, 23.09], [6.053, 7.781, 14.46], [1.135, 8.671, 21.506], [8.146, 3.421, 21.509], [9.555, 10.252, 19.809], [5.463, 6.878, 16.235], [7.304, 4.593, 17.243], [1.142, 0.698, 21.701], [2.89, 4.83, 21.996], [4.642, 5.944, 21.703], [1.067, 4.142, 19.273], [4.293, 1.575, 18.802], [6.395, 3.459, 23.464], [8.074, 1.324, 14.56], [8.145, 0.698, 21.698], [2.892, 0.579, 16.455], [8.524, 9.606, 17.357], [1.142, 3.42, 21.514], [2.889, 8.71, 23.458], [6.393, 6.269, 23.516], [8.145, 2.165, 23.091], [6.393, 4.831, 21.993], [8.5, 5.917, 16.306], [4.644, 8.67, 21.506], [1.82, 8.438, 17.523], [6.43, 7.418, 19.624], [7.478, 0.61, 16.297], [10.386, 6.826, 16.065], [10.335, 2.513, 19.032], [9.73, 4.836, 19.899], [8.145, 7.417, 23.089], [6.417, 4.451, 19.634], [9.889, 3.457, 23.467], [8.543, 3.707, 18.688], [4.64, 3.333, 19.427], [1.14, 7.418, 23.09], [1.48, 6.089, 18.984], [9.89, 6.265, 23.518], [9.894, 10.079, 21.991], [9.893, 1.014, 23.519], [1.141, 5.946, 21.702], [4.831, 8.793, 19.446], [7.848, 7.1, 17.699], [8.288, 1.788, 17.845], [3.605, 7.824, 16.641], [2.893, 3.46, 23.469], [1.142, 2.164, 23.096], [9.447, 7.618, 13.311], [9.516, 2.995, 14.513], [2.001, 3.199, 14.408], [4.172, 7.078, 18.52], [7.604, 0.033, 13.397], [1.196, 9.542, 15.137], [7.801, 6.745, 14.671], [5.736, 1.265, 16.469], [0.85, 5.239, 16.331], [9.766, 0.935, 18.522], [2.488, 9.111, 13.789], [3.895, 8.389, 14.694], [1.082, 1.816, 15.062], [7.008, 9.51, 14.806], [0.585, 1.009, 12.389], [1.882, 3.947, 17.369], [4.357, 0.679, 17.298], [6.03, 6.965, 12.67]]}, "structure_after_r2SCAN": {"cell_angstrom": [10.5, 10.5, 29.0], "elements": "O Si Si O O Si Si O O Si O O Si O O O O O Si O O O O O O O O O Si O O Si O O O Si Si O O O Si O O O Si O O Si O O Si Si Si O Si O O O O Si O O Si Si Si O Si Si O O O O Hf Hf O Hf Hf O O O Hf Hf O O O O O O O O O O Hf O O O Hf Hf Hf O O O O O O Hf O Hf O O O O O O O O O Hf Hf Hf O O O Hf O O O Hf O O Hf Hf Hf O O Hf O O Hf O O Hf O Hf Ag Ag Al O Al O O O Al Al Al O O O O O Al O", "tags": "100010111110100100110000101010101110111100001000010111000110101000100110121112112212122212122221121221112221121211222221211111121211212222111122111111111111111111", "positions_angstrom": [[10.138, 0.111, 10.14], [2.773, 7.508, 6.363], [5.548, 6.995, 7.167], [3.584, 1.217, 8.108], [2.511, 1.044, 10.544], [3.217, 6.475, 8.873], [9.474, 5.576, 10.757], [1.024, 4.223, 14.69], [4.848, 0.088, 10.121], [6.152, 9.841, 10.724], [8.508, 2.436, 9.415], [2.497, 7.604, 7.962], [1.707, 0.339, 15.846], [8.548, 8.969, 6.205], [0.393, 4.509, 6.941], [3.065, -0.076, 12.932], [6.854, 7.806, 7.679], [10.115, 5.268, 9.304], [3.857, 1.312, 9.702], [6.12, 8.212, 10.451], [9.142, 8.653, 8.775], [6.147, 5.694, 6.405], [2.276, 0.732, 5.975], [8.913, 0.657, 7.742], [3.777, 3.407, 15.151], [10.33, 0.14, 5.597], [2.634, 2.568, 12.705], [8.212, 4.478, 7.649], [2.291, 1.109, 12.16], [4.796, 1.503, 5.825], [9.141, 4.138, 11.443], [2.027, 4.667, 6.895], [2.781, 6.656, 10.431], [1.89, 7.858, 12.648], [4.343, 2.825, 10.112], [0.05, 9.358, 9.195], [5.559, 3.873, 9.929], [6.377, 10.142, 12.288], [9.14, 9.726, 12.55], [0.193, 6.315, 11.543], [6.69, 4.342, 7.106], [7.545, 0.778, 5.481], [4.416, 7.71, 6.21], [2.776, 3.269, 6.485], [9.849, 0.405, 11.69], [5.593, 3.934, 8.248], [2.401, 5.958, 5.927], [9.656, 5.201, 7.757], [9.346, 6.672, 7.146], [8.708, 1.611, 11.877], [8.824, 0.057, 6.21], [3.621, 4.207, 16.5], [1.491, 7.307, 11.198], [0.901, 8.4, 10.17], [1.202, 10.078, 6.303], [2.55, 5.073, 8.383], [4.798, 6.534, 8.527], [8.083, 6.429, 10.745], [5.636, 5.402, 10.525], [6.364, 1.635, 6.238], [6.689, 3.176, 10.905], [6.475, 1.238, 7.821], [8.265, 2.872, 10.95], [3.366, 1.736, 6.592], [7.773, 1.135, 8.804], [0.888, 9.844, 7.893], [6.475, 6.723, 11.053], [8.456, 7.984, 7.471], [6.737, 3.186, 5.993], [4.888, 4.202, 17.526], [7.39, 0.045, 9.917], [1.851, 8.677, 5.709], [6.382, 5.782, 18.005], [5.038, 1.835, 22.952], [6.89, 9.637, 19.64], [10.73, 8.454, 16.732], [1.807, 7.629, 19.337], [3.287, 0.687, 23.376], [3.357, 3.97, 19.798], [0.599, 0.073, 17.059], [3.285, 9.753, 21.848], [6.79, 9.751, 21.847], [2.976, 5.722, 16.176], [5.038, 3.088, 21.37], [10.214, 4.382, 17.179], [6.79, 8.378, 23.317], [10.288, 8.378, 23.328], [8.549, 8.34, 21.365], [10.441, 7.754, 18.633], [3.285, 5.94, 23.377], [4.986, 9.169, 17.396], [5.038, 0.364, 21.561], [10.285, 4.498, 21.853], [8.537, 5.616, 21.557], [6.789, 0.686, 23.375], [3.297, 9.07, 19.755], [8.477, 8.387, 19.129], [5.037, 7.086, 22.949], [6.345, 7.584, 14.411], [1.529, 8.34, 21.365], [8.54, 3.09, 21.368], [9.946, 9.954, 19.682], [5.758, 6.62, 16.113], [7.662, 4.322, 17.07], [1.537, 0.367, 21.56], [3.284, 4.499, 21.855], [5.036, 5.613, 21.562], [1.447, 3.862, 19.138], [4.574, 1.309, 18.723], [6.789, 3.128, 23.323], [8.311, 1.163, 14.525], [8.54, 0.367, 21.556], [3.183, 0.364, 16.373], [8.838, 9.331, 17.237], [1.536, 3.089, 21.373], [3.283, 8.379, 23.316], [6.787, 5.938, 23.375], [8.54, 1.834, 22.95], [6.787, 4.5, 21.852], [8.852, 5.628, 16.116], [5.038, 8.338, 21.365], [2.144, 8.197, 17.398], [6.811, 7.11, 19.472], [7.776, 0.384, 16.242], [10.72, 6.598, 15.948], [10.7, 2.254, 18.898], [10.113, 4.549, 19.774], [8.539, 7.086, 22.948], [6.812, 4.156, 19.484], [10.283, 3.126, 23.326], [8.899, 3.456, 18.565], [5.012, 3.061, 19.284], [1.534, 7.087, 22.949], [1.811, 5.81, 18.79], [10.284, 5.934, 23.377], [10.288, 9.748, 21.85], [10.287, 0.683, 23.378], [1.535, 5.614, 21.561], [5.207, 8.494, 19.312], [8.2, 6.812, 17.509], [8.608, 1.524, 17.801], [3.908, 7.569, 16.533], [3.287, 3.129, 23.328], [1.536, 1.833, 22.955], [9.796, 7.681, 13.42], [9.795, 2.799, 14.444], [2.272, 3.002, 14.32], [4.532, 6.801, 18.391], [7.712, -0.079, 13.359], [1.463, 9.354, 15.059], [8.102, 6.579, 14.558], [6.033, 1.024, 16.426], [1.19, 5.019, 16.253], [10.102, 0.684, 18.444], [2.73, 8.946, 13.727], [4.141, 8.201, 14.608], [1.37, 1.62, 14.998], [7.243, 9.34, 14.753], [0.686, 0.878, 12.393], [2.241, 3.66, 17.233], [4.644, 0.417, 17.221], [6.166, 6.855, 12.625]]}, "run_times": ["melt and quench of 2 cells with the learned potential PET-MAD, 64 runs (162 atoms): 2,179 to 6,500 s each on 4 vCPUs (AMD EPYC, Intel Xeon).", "r²SCAN relaxation, 127 runs (162 atoms): 92 to 948 s each on 16 vCPUs (AMD EPYC, Intel Xeon).", "HSE06 single point, 4 runs (162 atoms): 328 to 1,134 s each on 16 vCPUs (AMD EPYC, Intel Xeon)."]}